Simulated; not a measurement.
{"formula": "K3Ti2Cl9", "space_group": "Cmc2_1", "property": "electric field gradients and quadrupole couplings", "method": {"name": "r²SCAN+U+rVV10 (U = 1.4 eV on Ti)", "program": "dft", "known_error": "In our tests on 74 crystals, none a known magnet or with a U, 83 quadrupole couplings lay typically 10% from the measured ones, but small ones can be far off, and in four salts with nearly degenerate d orbitals Fe's Mössbauer splittings were mostly 1.6 to 3 times too large."}, "notes": ["The gradients are for atoms at rest. Vzz is the tensor's principal value of largest size. A coupling is the size of eQVzz/h, for the isotope's tabulated quadrupole moment Q (Stone, IAEA, INDC(NDS)-0833, 2021). A site's number counts its element's sites in the structure's order.", "The gradients are those of the magnetic state, whose order, uneven filling of the orbitals or slight distortion can give a site a gradient or an asymmetry that the structure's symmetry forbids. Where it makes a site's atoms differ, the largest is given. An NQR line leaves out the hyperfine field of that order, which would split it.", "The remaining notes are on the crystal's structure and ground state.", "In our tests on five chlorides and bromides, the gap in r²SCAN with a U was up to 1.5 eV too narrow.", "r²SCAN+U+rVV10 can choose the wrong magnetic order, or give one to a crystal that really has none.", "A U can give moments to a compound with one d electron that really has none, as it does the metal SrVO₃, and VO₂, whose ions really pair.", "With a U, an order of the d orbitals can distort a crystal far more than it really does."], "caution": "The crystal's structure or ground state is in some doubt; see the notes after the results.", "values": {"sites": {"K1": {"Vzz_1e21_V_per_m2": -0.75, "asymmetry": 0.5, "isotope": "39K", "quadrupole_coupling_size_MHz": 1.09, "highest_NQR_line_MHz": 0.566}, "K2": {"Vzz_1e21_V_per_m2": 0.64, "asymmetry": 0.63, "isotope": "39K", "quadrupole_coupling_size_MHz": 0.937, "highest_NQR_line_MHz": 0.499}, "K3": {"Vzz_1e21_V_per_m2": 0.74, "asymmetry": 0.76, "isotope": "39K", "quadrupole_coupling_size_MHz": 1.08, "highest_NQR_line_MHz": 0.587}, "Ti1": {"Vzz_1e21_V_per_m2": 7.72, "asymmetry": 0.3, "isotope": "49Ti", "quadrupole_coupling_size_MHz": 46.1, "highest_NQR_line_MHz": 9.78}, "Ti2": {"Vzz_1e21_V_per_m2": 8.78, "asymmetry": 0.08, "isotope": "49Ti", "quadrupole_coupling_size_MHz": 52.4, "highest_NQR_line_MHz": 11.2}, "Cl1": {"Vzz_1e21_V_per_m2": 5.33, "asymmetry": 0.58, "Vzz_axis": "towards a neighbouring Ti", "isotope": "35Cl", "quadrupole_coupling_size_MHz": 10.5, "highest_NQR_line_MHz": 5.56}, "Cl2": {"Vzz_1e21_V_per_m2": 5.78, "asymmetry": 0.53, "Vzz_axis": "towards a neighbouring Ti", "isotope": "35Cl", "quadrupole_coupling_size_MHz": 11.4, "highest_NQR_line_MHz": 5.97}, "Cl3": {"Vzz_1e21_V_per_m2": -6.06, "asymmetry": 0.32, "Vzz_axis": "along a", "isotope": "35Cl", "quadrupole_coupling_size_MHz": 12.0, "highest_NQR_line_MHz": 6.09}, "Cl4": {"Vzz_1e21_V_per_m2": -6.2, "asymmetry": 0.33, "Vzz_axis": "at 90° to its shortest bond (to Ti)", "isotope": "35Cl", "quadrupole_coupling_size_MHz": 12.3, "highest_NQR_line_MHz": 6.24}, "Cl5": {"Vzz_1e21_V_per_m2": 5.4, "asymmetry": 0.48, "Vzz_axis": "towards a neighbouring Ti", "isotope": "35Cl", "quadrupole_coupling_size_MHz": 10.7, "highest_NQR_line_MHz": 5.53}, "Cl6": {"Vzz_1e21_V_per_m2": 5.14, "asymmetry": 0.35, "Vzz_axis": "towards a neighbouring Ti", "isotope": "35Cl", "quadrupole_coupling_size_MHz": 10.2, "highest_NQR_line_MHz": 5.18}}}, "structure": {"cell": {"a": 6.86, "b": 12.024, "c": 17.6}, "sites": [["K", "4a", 0, 0.007, 0], ["K", "4a", 0, 0.3071, 0.3158], ["K", "4a", 0, 0.3547, 0.6818], ["Ti", "4a", 0, 0.3295, 0.0931], ["Ti", "4a", 0, 0.3549, 0.9075], ["Cl", "4a", 0, 0.1558, 0.1575], ["Cl", "4a", 0, 0.1977, 0.8279], ["Cl", "4a", 0, 0.498, 0.5116], ["Cl", "8b", 0.2399, 0.2592, 0.9945], ["Cl", "8b", 0.2454, 0.0999, 0.6645], ["Cl", "8b", 0.2482, 0.4459, 0.841]], "relaxed_in": "r²SCAN+U+rVV10 (U = 1.4 eV on Ti)", "starting_structure": "a guess, made by putting other elements into another crystal's structure, and relaxing or resizing it with learned potentials"}, "ground_state": {"method": "r²SCAN+U+rVV10", "program": "dft", "energy_above_hull_meV_per_atom": 10, "magnetic_order": "antiferromagnetic", "kind_of_order_is_decided_in_this_method": false}, "notes_on_the_results": {"notes": ["By Löwdin's projections, Cl2's p orbital along the axis of Vzz holds 1.76 electrons, and the two across it 1.91 each on average; Cl3's p orbital along the axis of Vzz holds 1.93 electrons, and the two across it 1.82 each on average; Cl4's p orbital along the axis of Vzz holds 1.92 electrons, and the two across it 1.81 each on average. These counts move charge from anions to cations, so they compare only between sites with like neighbours, and to about 0.03 electron. In our tests an imbalance of under 0.2 electron followed the gradient poorly.", "The remaining notes are on the crystal's structure and ground state.", "The crystal's relaxation began in space group P6_3/mmc with 28 atoms in the primitive cell, and didn't keep that symmetry.", "The magnetic order is undecided, since the lowest states are too close to rank with confidence.", "The electrons with a U may settle in several states, and this is the lowest that a search found in this cell."]}, "run_times": {"this_property": ["r²SCAN+U+rVV10 single point with electric field gradients (28 atoms, 72 k-points, spin-polarised): 2.2 min on 16 vCPUs (Intel Xeon).", "r²SCAN+U+rVV10 single point (28 atoms, 72 k-points, spin-polarised): 3.1 min on 16 vCPUs (Intel Xeon).", "Together these used 85 vCPU-minutes."]}}